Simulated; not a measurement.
{"formula": "LiSO3F", "space_group": "C2/m", "property": "Seebeck coefficient against doping and temperature", "of": {"carriers": "holes"}, "method": {"name": "Boltzmann equation at a constant relaxation time, on HSE06's bands with spin–orbit coupling, as our own script fitted them to its levels and r²SCAN's", "program": "The DFT code and BoltzTraP2 26.3.1", "known_error": "In our only tests with gaps over 1 eV in r²SCAN, on three oxides and TiCoSb, whose gaps reach 2.2 eV, it fell short of all 14 measured coefficients, typically by a third."}, "notes": ["BoltzTraP2 interpolated the bands from 142 k-points that symmetry leaves distinct, and misses further points near the edges by about 1 meV.", "Each mass is that of one parabolic band with as many holes and the same conductivity or Seebeck coefficient.", "The values without an axis are for grains of all orientations side by side. In so low a symmetry the axes are the conductivity's principal ones, which are found anew at each doping and temperature.", "While one sign of carrier conducts, the coefficient depends on how the relaxation time changes with energy, and not on its length. The second set of values has scattering in proportion to the density of states, which in doped crystals missed measurements by more, nearly always falling short, and sometimes had the wrong sign.", "Doping only moves the Fermi level in the static crystal's bands, which is crude at 10²¹ per cm³. Phonon drag and polarons are left out, and whether the crystal can be so doped or so heated isn't calculated.", "The remaining notes are on the crystal's structure and ground state.", "The gap in r²SCAN+rVV10 is typically 20 to 30% too narrow, by our tests."], "caution": "Some of these results are doubtful; see the notes after them.", "structure": {"cell": {"a": 8.436, "b": 7.458, "c": 4.649, "beta": 92.42}, "sites": [["Li", "4g", 0, 0.1929, 0], ["S", "4i", 0.2915, 0, 0.2948], ["O", "4i", 0.1248, 0, 0.1994], ["O", "8j", 0.1267, 0.3361, 0.7642], ["F", "4i", 0.2839, 0, 0.6321]], "relaxed_in": "r²SCAN+rVV10", "starting_structure": "a measured one from the Crystallography Open Database"}, "values": {"net_doping_per_cm3": [1e+18, 1e+19, 1e+20, 1e+21], "seebeck_coefficient_microvolt_per_K": {"300 K": [733, 534, 337, 149], "600 K": [808, 610, 411, 215], "900 K": [840, 642, 444, 245]}, "seebeck_coefficient_with_scattering_by_density_of_states_microvolt_per_K": {"300 K": [671, 472, 276, 91], "600 K": [762, 564, 366, 170], "900 K": [807, 609, 410, 213]}, "seebeck_coefficient_by_axis_microvolt_per_K": {"best conducting": {"300 K": [729, 531, 333, 143], "600 K": [792, 594, 395, 196], "900 K": [821, 623, 424, 224]}, "second": {"300 K": [728, 530, 332, 142], "600 K": [790, 592, 393, 194], "900 K": [818, 620, 422, 292]}, "third": {"300 K": [752, 554, 357, 177], "600 K": [860, 662, 464, 271], "900 K": [887, 689, 491, 221]}}, "conductivity_over_relaxation_time_1e18_per_ohm_m_s": {"300 K": [0.0028, 0.028, 0.27, 2.3], "600 K": [0.0014, 0.014, 0.13, 1.2], "900 K": [0.00087, 0.0087, 0.086, 0.81]}, "conductivity_over_relaxation_time_by_axis_1e18_per_ohm_m_s": {"best conducting": {"300 K": [0.0036, 0.036, 0.35, 2.9], "600 K": [0.0016, 0.016, 0.16, 1.4], "900 K": [0.00096, 0.0096, 0.095, 0.87]}, "second": {"300 K": [0.0032, 0.032, 0.32, 2.6], "600 K": [0.0015, 0.015, 0.14, 1.3], "900 K": [0.00085, 0.0085, 0.084, 0.78]}, "third": {"300 K": [0.0015, 0.015, 0.15, 1.3], "600 K": [0.00099, 0.0099, 0.098, 0.94], "900 K": [0.0008, 0.008, 0.08, 0.77]}}, "fermi_level_below_the_valence_band_top_eV": {"300 K": [-0.16, -0.1, -0.04, 0.03], "600 K": [-0.4, -0.28, -0.16, -0.03], "900 K": [-0.65, -0.47, -0.29, -0.11]}, "conductivity_mass_in_electron_masses": {"300 K": [10, 10, 10, 12], "600 K": [21, 21, 21, 23], "900 K": [32, 32, 33, 35]}, "seebeck_mass_in_electron_masses": {"300 K": [6.4, 6.4, 6.4, 6.0], "600 K": [5.7, 5.7, 5.7, 5.5], "900 K": [4.9, 4.9, 4.9, 4.7]}, "highest_power_factor_over_relaxation_time_1e10_W_per_m_K2_s": {"300 K": 5.3, "600 K": 5.6, "900 K": 4.8}, "doping_at_that_power_factor_per_cm3": {"300 K": 7e+20, "600 K": 1e+21, "900 K": 1e+21}, "seebeck_coefficient_at_that_power_factor_microvolt_per_K": {"300 K": 182, "600 K": 215, "900 K": 245}, "gap_of_these_bands_eV": 8.18}, "ground_state": {"method": "r²SCAN+rVV10", "program": "dft", "energy_above_hull_meV_per_atom": 0, "magnetic_order": "none"}, "notes_on_the_results": {"notes": ["The holes are so heavy that they may hop rather than move in bands, which the calculation assumes.", "The bands are r²SCAN's, corrected by a fit to HSE06's own levels at 61 k-points. Near the edges the fit misses a point that is left out of it by about 1 meV, on average.", "The bands have a gap of 8.18 eV, against a gap of 6.91 eV in r²SCAN with spin–orbit coupling.", "Within 0.3 eV of their top, the valence bands have maxima at Γ (one valley) and at the zone-boundary point k = (0, 0, 0.5) (one valley, 0.15 eV lower). Here k is in the reciprocal axes of the conventional cell. Valleys with a barrier of under 15 meV between them count as one.", "The highest power factor is sought among the dopings of 10¹⁷ to 10²¹ per cm³ that give the coefficient the carriers' own sign, and leave the Fermi level within 0.5 eV of the gap. At 600 and 900 K it is still rising at one of those limits.", "The remaining notes are on the crystal's structure and ground state.", "Its volume ends 10% smaller and its cell's c ends 7% shorter than in the measured structure from which it began. The calculation leaves out thermal and zero-point expansion."]}, "run_times": {"this_property": ["r²SCAN single point, 2 runs (12 atoms): 6 s (64 k-points) and 13 s (288 k-points) on 4 vCPUs (AMD EPYC).", "r²SCAN single point with band energies (12 atoms, 64 k-points, bands at 129 k-points): 7 s on 16 vCPUs (AMD EPYC).", "r²SCAN single point with band energies (12 atoms, 64 k-points, bands at 5 k-points): 6 s on 4 vCPUs (AMD EPYC).", "r²SCAN+SOC single point with band energies, 4 runs (12 atoms, 64 k-points): from 7 s (bands at 5 k-points) to 15 s (bands at 68 k-points) on 16 vCPUs (AMD EPYC), summing to 46 s.", "Gaussian-process model of a hybrid's correction to the bands, 3 runs: 1 s each on 4 vCPUs (Intel Xeon), summing to 3 s.", "HSE06+SOC single point with band energies, 2 runs (12 atoms, 36 k-points, light settings): 46 s (bands at 20 k-points) and 51 s (bands at 27 k-points) on 16 vCPUs (AMD EPYC).", "BoltzTraP2, band interpolation and Boltzmann transport (12 atoms, 7 bands, 142 irreducible k-points): 6 s on 4 vCPUs (Intel Xeon).", "BoltzTraP2, band interpolation and search for valleys (12 atoms, 7 bands, 142 irreducible k-points): 3 s on 4 vCPUs (Intel Xeon).", "Together these used 42 vCPU-minutes."]}}